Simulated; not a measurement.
{"formula": "C12H14N4O6Zn", "space_group": "P-1", "property": "orbital make-up of the electronic states", "method": {"name": "r²SCAN+rVV10, with Löwdin's projections of the states", "program": "our DFT code", "known_error": "In our tests on 61 crystals, our DFT code and VASP agreed within 0.05 eV on a centre and 1 point on a share nine times in ten, but another choice of orbitals often changes a share by 10 to 60% of itself, and typically moves a centre by 0.1 eV, or by 0.3 for an early metal's d and 0.7 for a metal's p."}, "notes": ["Our DFT code projects the states on free atoms' orbitals, made orthogonal by Löwdin's method, and our own script averages over energy, so counts and shares are approximate.", "A shell's centre is the mean energy of the middle 80% of its filled states, over all its element's atoms, and its marks are the means around their 10% and 90% points. Its count includes its share of the bonds, so a formally empty shell has one too.", "What a shell has below the lowest energy that is counted, as in the 2s bands of N, O and F, is left out, so its count can be short.", "In our tests against measurement (in arXiv:1505.05245 and arXiv:2007.11150), r²SCAN put the d states of Zn and Cd 1.6 to 3.2 eV too high.", "Energies are from the valence-band top, and states are counted down to −12 eV, or −17 for Zn 3d. A shell may have gaps between its marks, so its centre is a mean and needn't be a level. Weight in a distant band can pull a mark far out, and the centre too.", "The shares of the highest filled and the lowest empty state are means over any states that are degenerate with them. Those within 0.3 eV can differ, since a flatter band nearby can outweigh that state.", "The rest of the states lies in shells that aren't named, such as most elements' outer s, or in no orbital, as between the atoms. Most metals' empty p shells aren't projected on, so their neighbours' counts and shares take in part of that weight.", "The remaining notes are on the crystal's structure and ground state.", "In a crystal of molecules, the gap in r²SCAN+rVV10 was typically 35 to 45% narrower than by G₀W₀ in our tests."], "values": {"filled_shells": {"Zn 3d": {"electrons_per_atom": 10.0, "centre_eV": -3.92, "lower_mark_eV": -5.2, "upper_mark_eV": -1.9}, "C 2p": {"electrons_per_atom": 2.6, "centre_eV": -5.29, "lower_mark_eV": -9.8, "upper_mark_eV": -1.3}, "O 2p": {"electrons_per_atom": 4.9, "centre_eV": -3.3, "lower_mark_eV": -7.5, "upper_mark_eV": -0.7}, "N 2p": {"electrons_per_atom": 3.5, "centre_eV": -4.23, "lower_mark_eV": -9.5, "upper_mark_eV": -0.7}, "H 1s": {"electrons_per_atom": 0.6, "centre_eV": -5.72, "lower_mark_eV": -9.9, "upper_mark_eV": -3.1}}, "shares_within_0.3_eV_of_the_valence_band_top_percent": {"O 2p": 34, "N 2p": 29, "C 2p": 14, "Zn 3d": 11, "H 1s": 3, "the rest": 10}, "shares_within_0.3_eV_of_the_conduction_band_bottom_percent": {"N 2p": 45, "C 2p": 40, "O 2p": 8, "H 1s": 3, "the rest": 4}, "shares_of_the_highest_filled_state_percent": {"O 2p": 32, "N 2p": 30, "C 2p": 14, "Zn 3d": 10, "H 1s": 2, "the rest": 10}, "shares_of_the_lowest_empty_state_percent": {"N 2p": 44, "C 2p": 39, "O 2p": 9, "H 1s": 4, "the rest": 4}}, "structure": {"cell": {"a": 5.028, "b": 6.298, "c": 12.137, "alpha": 105.06, "beta": 90.53, "gamma": 112.57}, "sites": [["Zn", "1a", 0, 0, 0], ["C", "2i", 0.0098, 0.1126, 0.784], ["C", "2i", 0.0516, 0.1138, 0.6711], ["C", "2i", 0.1474, 0.7513, 0.1435], ["C", "2i", 0.2241, 0.8457, 0.7677], ["C", "2i", 0.262, 0.8458, 0.6537], ["C", "2i", 0.3952, 0.692, 0.5817], ["O", "2i", 0.1751, 0.7722, 0.0424], ["O", "2i", 0.2441, 0.6348, 0.1884], ["O", "2i", 0.3957, 0.2938, 0.0725], ["N", "2i", 0.0997, 0.9782, 0.8312], ["N", "2i", 0.1759, 0.9815, 0.6062], ["H", "2i", 0.024, 0.7799, 0.3681], ["H", "2i", 0.2262, 0.5286, 0.5256], ["H", "2i", 0.2992, 0.7408, 0.808], ["H", "2i", 0.3707, 0.4448, 0.1071], ["H", "2i", 0.4646, 0.2136, 0.4734], ["H", "2i", 0.4382, 0.686, 0.9716], ["H", "2i", 0.5175, 0.6365, 0.635]], "relaxed_in": "r²SCAN+rVV10", "starting_structure": "a measured one from the Crystallography Open Database"}, "ground_state": {"method": "r²SCAN+rVV10", "program": "our DFT code", "energy_above_hull_meV_per_atom": 177, "magnetic_order": "none"}, "notes_on_the_results": {"notes": ["The remaining notes are on the crystal's structure and ground state.", "Its volume ends 11% smaller than in the measured structure from which it began. The calculation leaves out thermal and zero-point expansion."]}, "run_times": {"this_property": ["Our DFT code, r²SCAN+rVV10 single point with density of states (37 atoms, 90 k-points, 650-point k-mesh for the density of states): 84 s on 16 vCPUs (AMD EPYC)."]}}